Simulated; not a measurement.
{"formula": "SrZn4Ga2", "space_group": "Cmmm", "property": "Bader charges", "method": {"name": "r²SCAN, with Bader's analysis of the density", "program": "our DFT code", "known_error": "In our tests on over 100 crystals, our DFT code's and VASP's mean charges of an element differed by 0.01 e in the median, and by about 0.3 e at most, in perchlorates, where our DFT code's match a calculation with all the electrons."}, "notes": ["Sites are numbered by element in the order of the structure's list, and are given only where an element's atoms differ by 0.05 e or more.", "A Bader charge is not an oxidation state: in a salt it's usually smaller, and in an alloy it also counts how the atoms share the space.", "Our own script averages the atoms' charges, and gives any maximum of the density on a bond between two like atoms of a non-metal or metalloid to those atoms.", "Electrons between the atoms, as in an electride, count as an atom's unless the density has a maximum there."], "values": {"mean_charges_e": {"Sr": 1.34, "Zn": -0.09, "Ga": -0.48}, "charges_of_unlike_sites_e": {"Zn1": -0.14, "Zn2": -0.05}, "mean_basin_volumes_Å3": {"Sr": 18.7, "Zn": 16.9, "Ga": 21.2}}, "structure": {"cell": {"a": 4.253, "b": 14.259, "c": 4.241}, "sites": [["Sr", "2a", 0, 0, 0], ["Zn", "4i", 0, 0.3081, 0], ["Zn", "4j", 0, 0.1896, 0.5], ["Ga", "4j", 0, 0.4089, 0.5]], "relaxed_in": "r²SCAN", "starting_structure": "a calculated one from the Alexandria database"}, "ground_state": {"method": "r²SCAN", "program": "our DFT code", "energy_above_hull_meV_per_atom": 68, "magnetic_order": "none"}, "run_times": {"this_property": ["Our DFT code, r²SCAN single point with Bader charges (7 atoms, 672 k-points): 36 s on 4 vCPUs (AMD EPYC)."]}}